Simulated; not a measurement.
{"formula": "Ca5PtAg4", "space_group": "P4/mmm", "property": "relaxed structure and formation energy", "method": {"name": "r²SCAN", "program": "our DFT code", "known_error": "On alloys and other crystals with few anions or none in our tests, it missed measured formation enthalpies by 0.05 eV per atom and volumes by 1.5% on average. Its competing phases and elements may have used any of our builds. Put on one zero, their energies agreed within 0.13 meV per atom in nine of ten, but about one magnetic run in fifty ended in another state."}, "notes": ["A learned potential took the relaxation's first steps, and DFT finished it. No distortion of lower symmetry was looked for, except any that an order of spins or orbitals brings, so the crystal may be unstable against one.", "The values with spin–orbit coupling rest on a further run, with no atom moved. All the others leave it out. In our tests on six compounds, our DFT code and VASP differed by 0.01 eV per atom on average in the coupling's effect on the formation energy.", "The hull is built from a list of measured and predicted phases of these elements, in the same method. Most of those were relaxed by a learned potential and then loosely by DFT, which in a few left the potential's cell as it was.", "In our tests the cohesive energies of 22 transition metals missed by 0.4 eV per atom on average, and a compound carries its elements' errors in proportion.", "The states at the Fermi level are averaged over about 0.1 eV.", "A label such as Ca1 counts that element's sites, in the structure's order.", "The formation energy is relative to fcc Ca, fcc Pt and fcc Ag.", "Our list of phases has no other structure of this formula, so none was compared."], "values": {"formation_energy_eV_per_atom": -0.418, "energy_above_hull_meV_per_atom": 36, "cohesive_energy_eV_per_atom": 3.18, "band_gap_eV": 0.0, "states_at_fermi_level_per_eV_per_atom": 0.63, "unenhanced_sommerfeld_coefficient_mJ_per_K2_per_mol_of_atoms": 1.48, "density_g_per_cm3": 5.72, "volume_Å3_per_atom": 24.03, "magnetic_order": "none", "formation_energy_with_spin_orbit_eV_per_atom": -0.406, "band_gap_with_spin_orbit_eV": 0.0, "states_at_fermi_level_with_spin_orbit_per_eV_per_atom": 0.65, "dimensions_of_bonding": 3, "is_polar": false, "nearest_neighbours_Å": {"Ca–Pt": 3.04, "Ca–Ag": 3.17}, "neighbours": {"Ca1": "8 Ag at 3.17 Å and 6 Ca (4 at 3.63 and 2 at 3.74 Å)", "Ca2": "8 Ag (4 at 3.17 and 4 at 3.18 Å) and 6 Ca (4 at 3.63, 1 at 3.74 and 1 at 3.77 Å)", "Ca3": "4 Pt at 3.04 Å, 4 Ag at 3.19 Å and 5 Ca (1 at 3.26 and 4 at 3.63 Å)", "Pt": "8 Ca at 3.04 Å and 2 Ag at 3.53 Å", "Ag1": "8 Ca at 3.17 Å and 6 Ag (4 at 3.63, 1 at 3.73 and 1 at 3.75 Å)", "Ag2": "8 Ca (4 at 3.18 and 4 at 3.19 Å), 1 Pt at 3.53 Å and 4 Ag at 3.63 Å"}, "shortest_distances_of_other_pairs_Å": {"Pt–Pt": 3.63}, "lowest_mixture_of_other_formulas": [{"formula": "CaAg", "space_group": "Pnma", "share_of_atoms": 0.6, "formation_energy_eV_per_atom": -0.308, "structure_is_by_analogy": true}, {"formula": "Ca2PtAg", "space_group": "P2_1/m", "share_of_atoms": 0.4, "formation_energy_eV_per_atom": -0.675, "structure_is_from": "Alexandria"}], "energy_above_that_mixture_meV_per_atom": 36}, "structure": {"cell": {"a": 3.625, "c": 18.282}, "sites": [["Ca", "1a", 0, 0, 0], ["Ca", "2g", 0, 0, 0.2045], ["Ca", "2g", 0, 0, 0.411], ["Pt", "1d", 0.5, 0.5, 0.5], ["Ag", "2h", 0.5, 0.5, 0.1021], ["Ag", "2h", 0.5, 0.5, 0.3071]], "relaxed_in": "r²SCAN", "before_relaxation": {"source": "a calculated one from the Alexandria database", "space_group": "P4/mmm", "cell": {"a": 3.662, "c": 18.392}, "sites": [["Ca", "1a", 0, 0, 0], ["Ca", "2g", 0, 0, 0.2038], ["Ca", "2g", 0, 0, 0.4109], ["Pt", "1d", 0.5, 0.5, 0.5], ["Ag", "2h", 0.5, 0.5, 0.1021], ["Ag", "2h", 0.5, 0.5, 0.3065]]}}, "notes_on_the_results": {"notes": ["The CaAg in the mixture lies 2 meV per atom below a measured form, which is in space group Cmcm (COD 1509163).", "No lower state came from starting with parallel or opposed spins."]}, "run_times": {"relaxation_and_ground_state": ["The learned potential PET-MAD, first guess at the structure, which DFT may not use (10 atoms): 9 s on 4 vCPUs (AMD EPYC).", "Our DFT code, r²SCAN single point, 9 runs (10 atoms): from 10 s (128 k-points, light settings) to 23 s (392 k-points) on 4 vCPUs (AMD EPYC), summing to 2.5 min.", "Our DFT code, r²SCAN single point, 4 runs (20 atoms, spin-polarised, light settings): from 10 s (64 k-points) to 13 s (81 k-points) on 16 vCPUs (AMD EPYC), summing to 46 s.", "Our DFT code, r²SCAN relaxation (10 atoms, 162 k-points, 4 steps): 7 s on 16 vCPUs (AMD EPYC).", "Our DFT code, r²SCAN single point with band energies (10 atoms, 256 k-points, bands at 124 k-points): 15 s on 16 vCPUs (AMD EPYC).", "Our DFT code, r²SCAN single point with density of states (10 atoms, 98 k-points, 784-point k-mesh for the density of states): 27 s on 4 vCPUs (AMD EPYC).", "Our DFT code, r²SCAN+SOC single point with density of states (10 atoms, 98 k-points, 784-point k-mesh for the density of states): 35 s on 16 vCPUs (AMD EPYC).", "Together these used 40 vCPU-minutes."]}}